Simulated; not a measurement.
{"formula": "SrZrV2O8", "space_group": "C2/m", "property": "Seebeck coefficient against doping and temperature", "of": {"carriers": "holes"}, "method": {"name": "Boltzmann equation at a constant relaxation time, on HSE06's bands with spin–orbit coupling, as our own script fitted them to its levels and r²SCAN's", "program": "The DFT code and BoltzTraP2 26.3.1", "known_error": "In our only tests with gaps over 1 eV in r²SCAN, on three oxides and TiCoSb, whose gaps reach 2.2 eV, it fell short of all 14 measured coefficients, typically by a third."}, "notes": ["BoltzTraP2 interpolated the bands from 156 k-points that symmetry leaves distinct, and misses further points near the edges by about 1 meV.", "Each mass is that of one parabolic band with as many holes and the same conductivity or Seebeck coefficient.", "The values without an axis are for grains of all orientations side by side. In so low a symmetry the axes are the conductivity's principal ones, which are found anew at each doping and temperature.", "While one sign of carrier conducts, the coefficient depends on how the relaxation time changes with energy, and not on its length. The second set of values has scattering in proportion to the density of states, which in doped crystals missed measurements by more, nearly always falling short, and sometimes had the wrong sign.", "Doping only moves the Fermi level in the static crystal's bands, which is crude at 10²¹ per cm³. Phonon drag and polarons are left out, and whether the crystal can be so doped or so heated isn't calculated.", "The remaining notes are on the crystal's structure and ground state.", "In our tests on thirteen oxides of pentavalent V, the gap in r²SCAN was from 13% narrower than the measured one to 30% wider, and more often wider."], "structure": {"cell": {"a": 8.75, "b": 5.747, "c": 7.368, "beta": 91.09}, "sites": [["Sr", "2a", 0, 0, 0], ["Zr", "2c", 0, 0, 0.5], ["V", "4i", 0.3661, 0, 0.7278], ["O", "4i", 0.2318, 0, 0.5587], ["O", "4i", 0.2865, 0, 0.9282], ["O", "8j", 0.025, 0.2457, 0.2911]], "relaxed_in": "r²SCAN", "starting_structure": "a calculated one, made by putting other elements into a structure from the Materials Project or the Crystallography Open Database and relaxing it with the learned potential PET-OMat"}, "values": {"net_doping_per_cm3": [1e+18, 1e+19, 1e+20, 1e+21], "seebeck_coefficient_microvolt_per_K": {"300 K": [626, 428, 236, 90], "600 K": [726, 528, 332, 155], "900 K": [780, 581, 384, 194]}, "seebeck_coefficient_with_scattering_by_density_of_states_microvolt_per_K": {"300 K": [572, 375, 185, 35], "600 K": [658, 460, 264, 89], "900 K": [713, 514, 317, 130]}, "seebeck_coefficient_by_axis_microvolt_per_K": {"best conducting": {"300 K": [629, 431, 239, 95], "600 K": [732, 533, 338, 159], "900 K": [782, 583, 386, 195]}, "second": {"300 K": [617, 419, 226, 78], "600 K": [714, 515, 320, 147], "900 K": [774, 575, 378, 192]}, "third": {"300 K": [638, 440, 246, 83], "600 K": [725, 526, 330, 146], "900 K": [781, 583, 385, 198]}}, "conductivity_over_relaxation_time_1e18_per_ohm_m_s": {"300 K": [0.013, 0.13, 1.3, 11], "600 K": [0.011, 0.11, 1.1, 9.8], "900 K": [0.009, 0.089, 0.89, 8.1]}, "conductivity_over_relaxation_time_by_axis_1e18_per_ohm_m_s": {"best conducting": {"300 K": [0.023, 0.23, 2.3, 21], "600 K": [0.021, 0.21, 2.1, 19], "900 K": [0.017, 0.17, 1.7, 16]}, "second": {"300 K": [0.011, 0.11, 1.1, 8.4], "600 K": [0.0088, 0.088, 0.86, 7.3], "900 K": [0.0069, 0.069, 0.68, 6.0]}, "third": {"300 K": [0.0035, 0.035, 0.35, 3.3], "600 K": [0.0031, 0.031, 0.31, 2.7], "900 K": [0.0025, 0.025, 0.25, 2.3]}}, "fermi_level_below_the_valence_band_top_eV": {"300 K": [-0.12, -0.06, 0.0, 0.11], "600 K": [-0.31, -0.19, -0.07, 0.08], "900 K": [-0.52, -0.34, -0.16, 0.04]}, "conductivity_mass_in_electron_masses": {"300 K": [2.2, 2.2, 2.3, 2.6], "600 K": [2.6, 2.6, 2.6, 2.9], "900 K": [3.1, 3.1, 3.2, 3.5]}, "seebeck_mass_in_electron_masses": {"300 K": [2.8, 2.8, 2.8, 3.2], "600 K": [3.0, 3.0, 3.0, 3.2], "900 K": [3.1, 3.1, 3.1, 3.0]}, "highest_power_factor_over_relaxation_time_1e10_W_per_m_K2_s": {"300 K": 8.9, "600 K": 24, "900 K": 31}, "doping_at_that_power_factor_per_cm3": {"300 K": 1e+21, "600 K": 1e+21, "900 K": 1e+21}, "seebeck_coefficient_at_that_power_factor_microvolt_per_K": {"300 K": 90, "600 K": 155, "900 K": 194}, "with_a_coefficient_of_at_least_100_microvolt_per_K": {"highest_power_factor_over_relaxation_time_1e10_W_per_m_K2_s": {"300 K": 8.8}, "doping_at_that_power_factor_per_cm3": {"300 K": 5e+20}, "seebeck_coefficient_at_that_power_factor_microvolt_per_K": {"300 K": 124}}, "gap_of_these_bands_eV": 4.49}, "ground_state": {"method": "r²SCAN", "program": "dft", "energy_above_hull_meV_per_atom": 4, "magnetic_order": "none"}, "notes_on_the_results": {"notes": ["The bands are r²SCAN's, corrected by a fit to HSE06's own levels at 45 k-points. Near the edges the fit misses a point that is left out of it by about 2 meV, on average.", "The bands have a gap of 4.49 eV, against a gap of 3.37 eV in r²SCAN with spin–orbit coupling.", "Within 0.3 eV of their top, the valence bands have maxima at the zone-boundary point k = (0, 0, 0.5) (one valley) and at Γ (one valley, 0.15 eV lower). Here k is in the reciprocal axes of the conventional cell. Valleys with a barrier of under 15 meV between them count as one.", "The highest power factor is sought among the dopings of 10¹⁷ to 10²¹ per cm³ that give the coefficient the carriers' own sign, and leave the Fermi level within 0.5 eV of the gap. At 300, 600 and 900 K it is still rising at one of those limits. At 300 K its coefficient is under 100 μV/K in size, so the carriers' own conduction of heat would leave a poor thermoelectric."]}, "run_times": {"this_property": ["r²SCAN+SOC single point with band energies, 4 runs (12 atoms, 48 k-points): from 6 s (bands at 7 k-points) to 36 s (bands at 121 k-points) on 16 vCPUs, summing to 70 s.", "Gaussian-process model of a hybrid's correction to the bands, 3 runs: 1 to 2 s each on 4 vCPUs (AMD EPYC), summing to 5 s.", "HSE06+SOC single point with band energies, 2 runs (12 atoms, 24 k-points, light settings): 64 s (bands at 15 k-points) and 90 s (bands at 19 k-points) on 16 vCPUs.", "BoltzTraP2, band interpolation and Boltzmann transport (12 atoms, 13 bands, 156 irreducible k-points): 4 s on 4 vCPUs (AMD EPYC).", "BoltzTraP2, band interpolation and search for valleys (12 atoms, 13 bands, 156 irreducible k-points): 2 s on 4 vCPUs (AMD EPYC).", "Together these used 60 vCPU-minutes."]}}